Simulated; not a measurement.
{"formula": "Cs2AlPu3O12", "space_group": "C2/m", "property": "magnetic ground state among collinear orders", "method": {"name": "r²SCAN+U (U = 1 eV on Pu)", "program": "dft", "known_error": "Our tests don't give its error for the magnetic order of a compound of Np or Pu, and it can choose the wrong order, or give one to a crystal that really has none."}, "notes": ["The moments are spins alone, and a site's is that within a sphere whose radius is about 0.4 of its atom's shortest bond.", "A label such as Pu1 counts that element's sites, in the structure's order.", "The values with spin–orbit coupling rest on a further run, with no atom moved and the spins started along c. All the others leave it out. A small change in an actinide's spin doesn't show that the coupling matters little.", "The moments on plutonium are the spins alone, without the orbital moment, which opposes the spin and is usually as large or larger. The real moments on plutonium, and their order, may be quite different, or they may vanish.", "With spin–orbit coupling a gap in r²SCAN+U is usually too narrow, so it needn't be nearer the real one than the gap without.", "With a U, an order of the f orbitals can distort a crystal far more than it really does."], "caution": "Some of these results are doubtful; see the notes after them.", "structure": {"cell": {"a": 12.177, "b": 7.807, "c": 7.294, "beta": 119.88}, "sites": [["Cs", "4i", 0.3692, 0, 0.6183], ["Al", "2a", 0, 0, 0], ["Pu", "2c", 0, 0, 0.5], ["Pu", "4e", 0.25, 0.25, 0], ["O", "4i", 0.053, 0, 0.2884], ["O", "4i", 0.3252, 0, 0.0635], ["O", "8j", 0.1224, 0.1761, 0.0566], ["O", "8j", 0.1295, 0.1833, 0.664]], "relaxed_in": "r²SCAN+U (U = 1 eV on Pu)", "starting_structure": "a calculated one from the Alexandria database"}, "values": {"magnetic_order": "antiferromagnetic", "kind_of_order_is_decided_in_this_method": true, "net_moment_μB_per_formula_unit": 0.0, "site_moments_μB": {"Pu1": [1.28, -1.28], "Pu2": [1.95, -1.95], "O3": [0.12, -0.12], "O1": [0.07, -0.07], "O4": [0.11, -0.11], "O2": [0.15, -0.15]}, "with_spin_orbit": {"sizes_of_spin_moments_μB": {"Pu": {"from": 1.18, "to": 1.77}, "O": 0.09}}, "without_it_on_the_same_k_points": {"sizes_of_spin_moments_μB": {"Pu": {"from": 1.28, "to": 1.95}, "O": 0.11}}, "list_of_orders": [{"order": "the ground state's order (spins opposed in none of the Pu2–Pu2 pairs at 3.90 Å, none of the Pu1–Pu2 pairs at 3.91 Å and all of the Pu2–Pu2 pairs at 6.09 Å)", "energy_meV_per_magnetic_atom": -3.7}, {"order": "spins opposed in none of the Pu2–Pu2 pairs at 3.90 Å, all of the Pu1–Pu2 pairs at 3.91 Å and none of the Pu2–Pu2 pairs at 6.09 Å", "energy_meV_per_magnetic_atom": -2.1}, {"order": "spins opposed in none of the Pu2–Pu2 pairs at 3.90 Å, half of the Pu1–Pu2 pairs at 3.91 Å and all of the Pu2–Pu2 pairs at 6.09 Å", "energy_meV_per_magnetic_atom": -1.5}, {"order": "parallel spins", "energy_meV_per_magnetic_atom": 0}, {"order": "spins opposed in all of the Pu2–Pu2 pairs at 3.90 Å, half of the Pu1–Pu2 pairs at 3.91 Å and all of the Pu2–Pu2 pairs at 6.09 Å", "energy_meV_per_magnetic_atom": 16.9}]}, "ground_state": {"method": "r²SCAN+U", "program": "dft", "energy_above_hull_meV_per_atom": 83}, "notes_on_the_results": {"notes": ["By their coarse meshes of k-points, the list's energies can be several meV off.", "The crystal's relaxation began in space group R-3m with 18 atoms in the primitive cell, and didn't keep that symmetry.", "Spins are parallel out to 3.91 Å, and opposed in all of the Pu2–Pu2 pairs at 6.09 Å and in all of the Pu1–Pu2 pairs at 6.12 Å.", "This is the lowest state found from 11 collinear starts. The list's distances and energies, per Pu, are from rougher runs with fewer k-points, on the structure relaxed from parallel spins. With the two compared states relaxed and with the full k-points, this state lies 3.7 meV per Pu below parallel spins. The list leaves out further states, from −1.4 up.", "The electrons with a U may settle in several states, and this is the lowest that a search found in this cell. The orbitals with a U have less symmetry than the starting structure, and the atoms were free to follow. A run that starts from free atoms' orbitals, with high parallel spins, ends instead in a metal. That lies 8 meV per atom above the lowest state that a search of the orbitals finds, with both on a starting guess that a learned potential had relaxed and DFT hadn't.", "The ground state's band edges weren't searched for again with spin–orbit coupling, so its gap with that may be too wide."]}}